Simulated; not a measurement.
{"series": "Loss of an alkene from NHtBu in Hf(NHtBu)Z3, in the gas", "what_changes": "the ligand Z, which stays", "about": "These values are gathered from the members' own records, and the series may have further members that aren't given here. A pair of members is compared in the methods that have both. The methods disagree on it if two put it in opposite orders, each by more than any stated margin, and it's otherwise too close to tell if one is within that margin. Signs are counted likewise. A percentage is null where the mean size is within the margin. Agreement between methods doesn't show that they're right.", "quantities": [{"quantity": "the reaction's enthalpy at 298 K, in kJ/mol", "methods_and_checks": ["Single points, in Gaussian bases, on PBE0-D3(BJ) structures, with shared vibrational and spin–orbit terms. CCSD(T) is in a triple-zeta basis, with MP2's correction to quadruple zeta. A member may never have been made. The check that follows covers only the members that are marked as within it. On 16 measured enthalpies of reductive elimination (of H2, CH4, SiH4 or a halogen, mostly from groups 13 and 14), ωB97M-V is off by a mean of 11 kJ/mol (3.7%), and passes the marks that were set beforehand."], "members": [{"member": "HfCl3(NHtBu) (Z = Cl)", "ωB97M-V": 74.6, "PBE0-D3(BJ)": 81.6, "r²SCAN-D4": 73.7, "ωB97M(2)": 82.1, "CCSD(T)": 77.7}, {"member": "Hf(NHtBu)4 (Z = NHtBu, tert-butylamido)", "ωB97M-V": 67.8, "PBE0-D3(BJ)": 72.7, "r²SCAN-D4": 64.4, "ωB97M(2)": 71.8}, {"member": "Hf(NHtBu)(NMe2)3 (Z = NMe2, dimethylamido)", "ωB97M-V": 69.7, "PBE0-D3(BJ)": 75.3, "r²SCAN-D4": 67.7, "ωB97M(2)": 74.5, "CCSD(T)": 71.1}, {"member": "Hf(NHtBu)(OMe)3 (Z = OMe, methoxo)", "ωB97M-V": 68.6, "PBE0-D3(BJ)": 74.7, "r²SCAN-D4": 68.2, "ωB97M(2)": 74.0, "CCSD(T)": 70.7}], "agreement": {"margin": 4.0, "all methods": {"on_each_member's_sign": {"agree": 4, "disagree": 0}, "on_each_pair's_order": {"agree": 3, "disagree": 0, "too_close_to_tell": 3}}, "PBE0-D3(BJ) against ωB97M-V": {"on_each_member's_sign": {"agree": 4, "disagree": 0}, "on_each_pair's_order": {"agree": 3, "disagree": 0, "too_close_to_tell": 3}, "mean_difference": 5.9, "mean_absolute_difference_as_percent_of_the_mean_size": 8.4, "mean_absolute_difference_in_changes_between_members_as_percent_of_their_mean_size": null}, "r²SCAN-D4 against ωB97M-V": {"on_each_member's_sign": {"agree": 4, "disagree": 0}, "on_each_pair's_order": {"agree": 3, "disagree": 0, "too_close_to_tell": 3}, "mean_difference": -1.67, "mean_absolute_difference_as_percent_of_the_mean_size": 2.4, "mean_absolute_difference_in_changes_between_members_as_percent_of_their_mean_size": null}, "ωB97M(2) against ωB97M-V": {"on_each_member's_sign": {"agree": 4, "disagree": 0}, "on_each_pair's_order": {"agree": 3, "disagree": 0, "too_close_to_tell": 3}, "mean_difference": 5.43, "mean_absolute_difference_as_percent_of_the_mean_size": 7.7, "mean_absolute_difference_in_changes_between_members_as_percent_of_their_mean_size": null}, "CCSD(T) against ωB97M-V": {"on_each_member's_sign": {"agree": 3, "disagree": 0}, "on_each_pair's_order": {"agree": 2, "disagree": 0, "too_close_to_tell": 1}, "mean_difference": 2.2, "mean_absolute_difference_as_percent_of_the_mean_size": 3.1, "mean_absolute_difference_in_changes_between_members_as_percent_of_their_mean_size": null}}}, {"quantity": "the saddle point's enthalpy over the separate reactants at 298 K, in kJ/mol", "methods_and_checks": ["Single points, in Gaussian bases, on PBE0-D3(BJ) structures, with shared vibrational and spin–orbit terms. CCSD(T) is in a triple-zeta basis, with MP2's correction to quadruple zeta. A member may never have been made. The check that follows covers only the members that are marked as within it. A check on 9 measured activation energies (of β-hydride elimination from alkyls of B, Al and Ga, and of the decay of SiH4, Si2H6 and GeH4) missed its marks, as only 5 gave a saddle in PBE0. With ωB97M-V added for such saddles, 9 of the same cases give one, and ωB97M-V is off by a mean of 10 kJ/mol (6.3%), and most on Si2H6, whose saddle lies under its products. Its changes between like molecules are 83% off, and too few are clear for a verdict."], "members": [{"member": "HfCl3(NHtBu) (Z = Cl)", "ωB97M-V": 267.0, "PBE0-D3(BJ)": 260.8, "r²SCAN-D4": 242.1, "ωB97M(2)": 269.9, "CCSD(T)": 274.3}, {"member": "Hf(NHtBu)4 (Z = NHtBu, tert-butylamido)", "ωB97M-V": 291.6, "PBE0-D3(BJ)": 281.5, "r²SCAN-D4": 279.6, "ωB97M(2)": 294.1}, {"member": "Hf(NHtBu)(NMe2)3 (Z = NMe2, dimethylamido)", "ωB97M-V": 290.1, "PBE0-D3(BJ)": 280.1, "r²SCAN-D4": 277.9, "ωB97M(2)": 292.7, "CCSD(T)": 292.2}, {"member": "Hf(NHtBu)(OMe)3 (Z = OMe, methoxo)", "ωB97M-V": 289.7, "PBE0-D3(BJ)": 282.3, "r²SCAN-D4": 277.9, "ωB97M(2)": 292.1, "CCSD(T)": 291.1}], "agreement": {"margin": 4.0, "all methods": {"on_each_member's_sign": {"agree": 4, "disagree": 0}, "on_each_pair's_order": {"agree": 3, "disagree": 0, "too_close_to_tell": 3}}, "PBE0-D3(BJ) against ωB97M-V": {"on_each_member's_sign": {"agree": 4, "disagree": 0}, "on_each_pair's_order": {"agree": 3, "disagree": 0, "too_close_to_tell": 3}, "mean_difference": -8.42, "mean_absolute_difference_as_percent_of_the_mean_size": 3.0, "mean_absolute_difference_in_changes_between_members_as_percent_of_their_mean_size": 19.3}, "r²SCAN-D4 against ωB97M-V": {"on_each_member's_sign": {"agree": 4, "disagree": 0}, "on_each_pair's_order": {"agree": 3, "disagree": 0, "too_close_to_tell": 3}, "mean_difference": -15.2, "mean_absolute_difference_as_percent_of_the_mean_size": 5.3, "mean_absolute_difference_in_changes_between_members_as_percent_of_their_mean_size": 53.2}, "ωB97M(2) against ωB97M-V": {"on_each_member's_sign": {"agree": 4, "disagree": 0}, "on_each_pair's_order": {"agree": 3, "disagree": 0, "too_close_to_tell": 3}, "mean_difference": 2.6, "mean_absolute_difference_as_percent_of_the_mean_size": 0.9, "mean_absolute_difference_in_changes_between_members_as_percent_of_their_mean_size": 2.2}, "CCSD(T) against ωB97M-V": {"on_each_member's_sign": {"agree": 3, "disagree": 0}, "on_each_pair's_order": {"agree": 2, "disagree": 0, "too_close_to_tell": 1}, "mean_difference": 3.6, "mean_absolute_difference_as_percent_of_the_mean_size": 1.3, "mean_absolute_difference_in_changes_between_members_as_percent_of_their_mean_size": 25.5}}}]}